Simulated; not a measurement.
{"step": "Si2Cl6* → SiCl2SiCl3* + Cl*", "covered_by": "CO*, 4 in the cell, or 3.4 a nm²", "face": "CoSi(100)", "about": "Part of a network of reactions for the thermal atomic layer deposition of CoSi on itself. The slab was cut from the crystal at rev-vdW-DF2's lattice (a = 4.419 Å), and is 7.5 Å thick, with its lowest 50% of atoms held and Co and Si outermost. In rev-vdW-DF2 it had the lowest surface energy, by only 1 to 3%, of 29 endings of 6 low-index faces that aren't polar, each in its smallest cell, at chemical potentials midway between those of the film's equilibria with its two neighbouring solids. In rev-vdW-DF2's tests of this slab with Cl, CO and an adatom, a finer k-mesh than the energies' moved an energy of adsorption by up to 0.008 eV (0.5%), a wider cell (where the site was the same) by 0.005 eV (0.3%), and more held layers by 0.01 eV (0.7%), where the percentages are of those energies' mean size. The clean slab has no moment in rev-vdW-DF2, but r²SCAN+rVV10 has a magnetic state that is 20 meV an atom lower, which isn't used.", "method": "Plane-wave PAW DFT in our DFT code. rev-vdW-DF2 made the structures and vibrations, from starts that learned potentials proposed, and r²SCAN+rVV10, optB88-vdW and RPBE are single points on those structures. optB88-vdW is close kin to rev-vdW-DF2, so their agreement shows little. RPBE has no dispersion, so it binds large fragments too weakly, to the slab and to each other. A star marks what is adsorbed. Energies are electronic, with no zero-point energy unless they say so. PET-MAD ran with D3 dispersion. The slab is Co48Si48, with its lowest 48 atoms held, in a cell of 1.17 nm² by 25 Å, with a dipole correction. Its k-mesh is 2×2 shifted for structures and 3×3 for energies, which are extrapolated from a Gaussian smearing of 0.2 eV. Each energy had a search for lower electronic states. rev-vdW-DF2's also tested for a magnet, and the other methods have spin only where it found one. In a bond or a structure the slab's atoms are marked (s) and the layer's (l), and z is from the slab's highest atom under the layer alone. Atoms count as bonded within 1.22 times the sum of their covalent radii plus 0.1 Å, and hollows of different stacking aren't told apart. Wavenumbers are with the slab held still, so by the reduced mass the stretch of a bond to one of its atoms is too low, by up to about half where that atom is much the lighter. The layer is held still too, so the stretch of a heavy atom's bond to one of its light atoms can be several times too low. The layer's copies are spectators, and whatever the equation names is added to them. Every structure has that same count, which stay whole on the slab but are arranged anew, and its energy is taken against the layer alone, as its own search arranged it, which needn't be the lowest way. What is added can squeeze the spectators into the rest of a small cell, which can cost more than on a wide face at this coverage. Only a metal atom that is added, bare or in a complex, may bond to spectators, and not if one of its ligands is their like. Any other bond to one counts as another species, and so as another step. Whether such a layer would form, or last at a process's temperature, isn't tested here. Each reactant and product is at its lowest found, in a cell of its own with the whole layer. But Si2Cl6* was sought by landing the free molecule, so a lower form may lie behind a barrier. A path may pass through such a form, and the values still count from the given one.", "the_layer_alone_in_rev-vdW-DF2": {"copies_by_their_bonds": {"C to 1 Co": 4}}, "search": "The learned potential PET-MAD began 18 scans and 40 guesses with the bonds half made, tried tops in 64 further arrangements of the spectators, and refined the lowest. DFT tried 2 of its lowest paths, and a lower one may exist. Moves between sites, of the spectators too, are taken to be faster than the step.", "known_errors": ["Against 15 barriers of small molecules on Ru, Rh, Ir and NiAl, derived from measurements (three are those of functionals that match molecular beams, one of them RPBE), the mean absolute error was 0.41 eV (46% of the mean size) in rev-vdW-DF2, 0.50 (55%) in r²SCAN+rVV10, 0.35 (39%) in optB88-vdW and 0.16 (18%) in RPBE. On average rev-vdW-DF2 put the 7 from the gas 0.56 eV (77%) too low, the 5 splittings on the surface 0.29 eV (31%) too low and the 3 recombinations 0.28 eV (22%) too high. In rev-vdW-DF2, 29 differences between them of over 0.2 eV (0.87 on average) were 58% off, and 86% had the right sign. So rev-vdW-DF2 missed our pass mark (0.2 eV and 25%, with differences under 50% off and 85% right in sign). RPBE met it. Trends between faces are barely tested. No measured case had a halogen, a precursor or a large ligand, or was on Mo or a silicide.", "That check is of clean faces. Among spectators only two values were checked, water's binding among O on Ru and CO's barrier to burning among O on Rh (with 0.44 of a layer, against the measured 0.5), and the mean absolute error was 0.18 eV (20% of the mean size) in rev-vdW-DF2, 0.33 (37%) in r²SCAN+rVV10, 0.18 (21%) in optB88-vdW and 0.27 (30%) in RPBE. These are too few for a pass.", "A lower arrangement may exist. A fragment that is no step's reactant has seldom had such a start.", "Of 161 random states and tops on covered faces, a search twice as long from another seed found one lower by over 0.1 eV for 29 (18%), by 1.12 eV at most, and only a higher one for 25. It found one for 1 of the 2 that had none.", "In 14 random cases with no spin in the narrower cells, VASP's r²SCAN+rVV10 gave the saddles' heights over their two ends within 0.008 eV of this program's on average (1.0% of their mean size), and 0.04 eV at worst."], "outcome": "The top is a saddle that was converged on DFT's forces, with a negative curvature along its mode. DFT relaxations from its two sides gave the structures before and after it. Those could stop at 0.05 eV/Å, so either may be a shelf and no true minimum.", "top_above_the_reactants_eV": {"covered": {"rev-vdW-DF2": 0.08, "r²SCAN+rVV10": 0.09, "optB88-vdW": 0.08, "RPBE": 0.06, "range": "0.03 eV, of values near zero (0.01 eV without RPBE)"}, "clean": {"rev-vdW-DF2": 0.16, "r²SCAN+rVV10": 0.21, "optB88-vdW": 0.11, "RPBE": 0.09}}, "top_above_the_free_molecule_eV": {"covered": {"rev-vdW-DF2": -1.03, "r²SCAN+rVV10": -1.08, "optB88-vdW": -1.14, "RPBE": 1.18, "range": "2.32 eV, 209% of their mean size (0.11 eV without RPBE)", "signs": "differ, but only by RPBE's"}, "clean": {"rev-vdW-DF2": -1.58, "r²SCAN+rVV10": -1.65, "optB88-vdW": -1.67, "RPBE": 0.23}}, "rise_of_the_top_from_the_clean_face_eV": {"rev-vdW-DF2": 0.55, "r²SCAN+rVV10": 0.58, "optB88-vdW": 0.53, "RPBE": 0.95, "range": "0.42 eV, 64% of their mean size (0.05 eV without RPBE)", "signs": "agree"}, "rates": {"about": "By transition-state theory, at kT/h over the highest in free energy of the top and the two sides, with no tunnelling, diffusion or count of equivalent paths. Where two fragments meet, a constant is per site, and is to be multiplied by both coverages. The adsorbate's atoms vibrate harmonically on a rigid slab, with imaginary modes and those under 50 cm⁻¹ raised to that, which understates the entropy of what is loosely bound. They leave out the layer's own vibrations and the entropy of its arrangements. The products apart have no energy here, so no rise to them is counted.", "°C": [200, 300, 400], "forward": {"rev-vdW-DF2_zero_point_change_to_the_top_eV": -0.01, "rev-vdW-DF2_prefactor_over_the_top_at_300_°C_per_s": "2.5e+12", "log10_rate_constant_per_s": {"rev-vdW-DF2": [11.6, 11.8, 11.9], "r²SCAN+rVV10": [11.5, 11.6, 11.8], "optB88-vdW": [11.6, 11.8, 11.9], "RPBE": [11.8, 11.9, 12.0], "range": [0.3, 0.3, 0.2], "range_without_RPBE": [0.1, 0.2, 0.1]}}, "from_the_gas": {"about": "Of an ideal gas that is trapped at every collision, and then either leaves or takes this step, on 15 sites a nm². It assumes a free way to where the path begins, which may be a ready hole in the layer, so the real chance may be orders of magnitude lower.", "collisions_per_site_and_s_at_10_Pa": [4900.0, 4500.0, 4100.0], "log10_chance_per_collision_if_the_way_in_is_free": {"rev-vdW-DF2": [0.0, 0.0, 0.0], "r²SCAN+rVV10": [0.0, 0.0, 0.0], "optB88-vdW": [0.0, 0.0, 0.0], "RPBE": [-18.7, -16.3, -14.6], "range": [18.7, 16.3, 14.6], "range_without_RPBE": [0.0, 0.0, 0.0]}}}, "in_rev-vdW-DF2": {"apart": {"Si2Cl6*": "Cl to 1 Co (×2); Si to 1 Co and 1 Si", "Cl*": "Cl to 1 Co and 1 Si"}, "along_the_path": {"before": {"eV_against_the_top_on_the_structures_mesh": -0.08, "parting_Si2–Cl3_Å": 2.19, "bonded": "Cl to 1 Co (×2); Si to 1 Co and 1 Si"}, "top": {"eV_against_the_top_on_the_structures_mesh": 0.0, "parting_Si2–Cl3_Å": 2.46, "bonded": "Cl to 1 Co (×2); Si to 1 Co and 1 Si; Cl to 1 Si"}, "after": {"eV_against_the_top_on_the_structures_mesh": -0.67, "parting_Si2–Cl3_Å": 3.2, "bonded": "Si to 1 Co; Cl to 1 Si; Cl to 1 Co"}}, "at_the_top": {"bonds_to_the_slab_Å": {"Cl1–Co(s)": [2.65], "Si2–Co(s)": [2.25], "Si2–Si(s)": [2.84], "Cl3–Si(s)": [2.41], "Cl7–Co(s)": [2.4]}, "own_bonds_Å": {"Cl1–Si2": 2.22, "Si2–Cl3": 2.46, "Si2–Cl4": 2.07, "Si2–Si5": 2.39, "Si5–Cl6": 2.05, "Si5–Cl7": 2.17, "Si5–Cl8": 2.06}, "bader_charge_e": -0.58, "bader_charges_e": {"Cl1": -0.63, "Si2": 1.57, "Cl3": -0.65, "Cl4": -0.7, "Si5": 1.91, "Cl6": -0.7, "Cl7": -0.67, "Cl8": -0.71}, "work_function_eV": {"the_layer_alone": 5.53, "with_it": 5.64}, "wavenumbers_cm-1": "76i 35 52 54 69 84 89 99 121 133 144 159 168 184 198 202 227 251 315 347 451 515 546 566", "to_the_nearest_spectators_Å": ["Cl3–C(l) 3.22", "Cl1–C(l) 3.41", "Cl8–C(l) 3.43"], "structure_Å": "Cl1 0.00 0.00 2.24; Si2 -2.20 -0.29 2.27; Cl3 -4.65 -0.30 2.08; Cl4 -2.26 -1.80 3.68; Si5 -2.75 1.80 3.28; Cl6 -3.54 1.52 5.14; Cl7 -4.26 3.00 2.29; Cl8 -1.16 3.10 3.44; Co(s) -1.53 -0.50 0.13; Si(s) -3.72 0.48 0.00; Co(s) -4.66 2.64 -0.05; C(l) -7.85 -0.42 1.75; C(l) 1.87 2.80 1.71; C(l) -1.36 6.06 1.72"}}, "notes": ["In RPBE the reactant lies above the free molecule at this structure, so barriers and rates from that state mean little there."], "doubts": ["The barrier to getting through the layer from the gas has no estimate here, and may be what limits this step.", "Some of these results are doubtful; see the notes after them."], "notes_on_the_results": {"doubts": ["In rev-vdW-DF2 2 of 5 starts of Si2Cl6* on the clean face didn't stay as they were. The lowest of those became SiCl2SiCl3* + Cl*, 0.03 eV above the given state, which may be short-lived."]}, "run_times": ["a search for a fragment's layers with the learned potential PET-MAD (132 atoms): 5,881 s on 16 vCPUs (AMD EPYC).", "anneals by molecular dynamics, and relaxations with a learned potential, and not DFT (104 atoms): 109 s on one shared H100.", "relaxations with a learned potential, and not DFT (104 atoms): 1 s on one shared H100.", "rev-vdW-DF2 relaxation of a slab in our DFT code, 5 runs (104 atoms): 105 to 282 s each on 16 vCPUs (AMD EPYC).", "rev-vdW-DF2 single point on a slab in our DFT code, with a search for lower electronic states, 3 runs (104 to 112 atoms): 33 to 728 s each on 16 vCPUs (AMD EPYC).", "a search for a fragment's poses with the learned potential PET-MAD (104 atoms): 1,308 s on 16 vCPUs (AMD EPYC).", "a search for a step's saddles with the learned potential PET-MAD, 2 runs (104 to 112 atoms): 881 to 2,411 s each on 16 vCPUs (AMD EPYC).", "a search for a fragment's poses among spectators with the learned potential PET-MAD (112 atoms): 1,023 s on 16 vCPUs (AMD EPYC).", "rev-vdW-DF2 search for a saddle and its ends in our DFT code, with the learned potential PET-MAD choosing the steps (112 atoms): 1,130 s on 16 vCPUs (Intel Xeon).", "r²SCAN+rVV10 single point on a slab in our DFT code, with a search for lower electronic states, 2 runs (104 to 112 atoms): 232 to 301 s each on 16 vCPUs (AMD EPYC, Intel Xeon).", "optB88-vdW single point on a slab in our DFT code, with a search for lower electronic states, 2 runs (104 to 112 atoms): 93 to 113 s each on 16 vCPUs (AMD EPYC, Intel Xeon).", "RPBE single point on a slab in our DFT code, with a search for lower electronic states, 2 runs (104 to 112 atoms): 71 to 91 s each on 16 vCPUs (AMD EPYC, Intel Xeon).", "rev-vdW-DF2 force constants of an adsorbate by finite differences in our DFT code, 2 runs (112 atoms): 515 to 656 s each on 16 vCPUs (AMD EPYC)."]}